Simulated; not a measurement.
{"formula": "Ba4Te3S", "space_group": "Pmmm", "property": "spin–orbit splittings at the band edges", "method": {"name": "r²SCAN with spin–orbit coupling", "program": "dft", "known_error": "In our tests on 11 semiconductors with no atom heavier than tellurium, r²SCAN's split-off energies were typically 5% under the measured ones (in Carrier and Wei, arXiv:cond-mat/0403409), while its gaps are usually too narrow, and its spin splittings have had only one test against measurement (Sakano et al., arXiv:1205.3005)."}, "notes": ["The bands, and so the gap, were made self-consistent with spin–orbit coupling, with no atom moved.", "The crystal has an inversion, which with time reversal keeps every level twofold, so no band's spins are split.", "Coordinates of k are in the reciprocal axes of the conventional cell.", "The remaining notes are on the crystal's structure and ground state.", "The gap in r²SCAN+rVV10 is typically 20 to 30% too narrow, by our tests.", "With spin–orbit coupling a gap in r²SCAN+rVV10 is usually too narrow, so it needn't be nearer the real one than the gap without."], "caution": "Some of these results are doubtful; see the notes after them.", "values": {"r²SCAN_gap_without_the_coupling_eV": 1.9, "r²SCAN_gap_with_the_coupling_eV": 1.69, "valence_top_at": "Γ", "conduction_bottom_at": "zone-boundary point k = (0.5, 0, 0)", "valence_spin_splitting_meV": 0, "valence_spin_splitting_coefficient_α_eV_Å": 0, "conduction_spin_splitting_meV": 0, "conduction_spin_splitting_coefficient_α_eV_Å": 0}, "structure": {"cell": {"a": 4.831, "b": 6.895, "c": 9.742}, "sites": [["Ba", "1a", 0, 0, 0], ["Ba", "1c", 0, 0, 0.5], ["Ba", "2t", 0.5, 0.5, 0.2701], ["Te", "1e", 0, 0.5, 0], ["Te", "2s", 0.5, 0, 0.2527], ["S", "1g", 0, 0.5, 0.5]], "relaxed_in": "r²SCAN+rVV10", "starting_structure": "a calculated one from the Open Quantum Materials Database"}, "ground_state": {"method": "r²SCAN+rVV10", "program": "dft", "energy_above_hull_meV_per_atom": 41, "magnetic_order": "none"}, "notes_on_the_results": {"notes": ["Without the coupling, the valence edge at Γ has three levels within 163 meV. With it, the second pair of levels there lies 101 meV lower than the first, and the third 367 meV lower. The closest fit to one threefold level has a split-off energy of 292 meV. That doesn't count as a value, since without the coupling another level lies only 189 meV beyond them, and may be among those pairs.", "Without the coupling, the conduction edge isn't a threefold level that lies clear of the other bands, so it gets no split-off energy.", "The remaining notes are on the crystal's structure and ground state.", "The crystal's relaxation began in space group Pmm2 with 8 atoms in the primitive cell, and ended within 0.03 Å of the higher symmetry of space group Pmmm.", "Another structure of this formula, one from Alexandria in space group P2/c, lies 9 meV per atom below the crystal."]}, "run_times": {"this_property": ["r²SCAN single point, 2 runs (8 atoms): 9 s (36 k-points) and 16 s (120 k-points) on 4 vCPUs (AMD EPYC).", "r²SCAN single point with band energies, 2 runs (8 atoms, 36 k-points): 13 s (bands at 18 k-points) and 20 s (bands at 54 k-points) on 4 vCPUs (AMD EPYC).", "r²SCAN+SOC single point with band energies (8 atoms, 36 k-points, with a search for the band edges over many further k-points): 14 s on 16 vCPUs (AMD EPYC).", "Together these used 7.6 vCPU-minutes."]}}